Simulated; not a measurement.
{"material": "Al0.67Sc0.33N with Ga on 8.33% of the cation sites, as a (0001) film at -3% biaxial strain", "series": ["Al0.67Sc0.33N with 4 X on cation sites, in a cell of 48 formula units, as a film at -3% strain: the element X changes", "Al0.67Sc0.33N with 4 Ga on cation sites, in a cell of 48 formula units, as a film: the strain changes", "Al0.67Sc0.33N with n Ga on cation sites, in a cell of 48 formula units, as a film at -3% strain: the number n changes"], "method": "Plane-wave PAW DFT in our DFT code, with static nuclei, in a neutral periodic cell of 48 formula units, Al28Sc16Ga4N48. Structures were searched with the learned potential PET-MAD, which also proposed the steps, and relaxed on r²SCAN+rVV10's forces at the k-point (¼, ¼, ¼). Values in r²SCAN, PBEsol and LDA are each relaxed again in that functional, on its own lattice, and HSE06's are single points on the r²SCAN+rVV10 structures. Energies, gaps and charges are taken on four k-points that include Γ, after a search for lower electronic states, which also tries spin in the main method, and in the others if the gap is narrow. A gap is between the last filled and the first empty level there, a defect's included. The smooth cutoff is centred at 570 eV, or 510 eV in HSE06. The film is a bulk cell with no surfaces, whose plane is held at this strain from the same composition's stress-free wurtzite phase (positive is tensile). Its height is free. The cations are in one fixed quasi-random arrangement. Coordinations are Hoppe's effective ones, with their weighted bond lengths. The dopants' and vacancies' sites aren't searched again in the reversed state, so it can differ in energy. Uniform reversal is a climbing elastic band on which the columns of atoms along c are held in step. The atoms are otherwise free. A barrier is its top over the starting state. That top wasn't tested for a second unstable direction, so a lower way may lie beside it. The polarisation is half the charge that a reversal moves along c, by Berry phases. Those phases, and the images' and the reversed state's energies, are at (¼, ¼, ¼). The steepest slope is the field along c at which the band's own path would run downhill throughout. Nothing is relaxed in a field, so it only estimates the intrinsic coercive field. Real films switch by nuclei and moving walls, at lower fields. The free path holds no atoms, and its barrier depends on the cell's size. It was searched with PET-MAD, on which its way between the saddles rests. The other methods have only the saddle that is highest in the main one.", "known_errors": ["The checks against measurements give mean differences, for r²SCAN+rVV10 unless another method is named. Our marks were set beforehand. A value's is in brackets, and changes between compositions or stresses have to be within 50% of their size, with 80% going the right way.", "The polarisation, against the remanent one of AlScN, AlBN, AlYN, AlGdN, GaScN and ZnMgO films: 7% off on 15 values (mark 10%); the changes are 37% off; 6 of 6 go the right way. This met our marks.", "The steepest slope of a uniform reversal's energy against its polarisation, in stress-free cells, against alloy films' coercive fields: 4.0 times as large on 9 values (mark 50%). This missed our marks. In clamped AlScN it's 6 times. Films switch by nuclei and moving walls.", "That slope's relative changes, against those of coercive fields: the changes are 39% off; 12 of 14 go the right way. This met our marks.", "Barriers have no measured values. Other dopants weren't checked, nor the effects of vacancies.", "VASP's r²SCAN+rVV10 differs by 1% on 6 barriers (of 228 meV per formula unit on average).", "In undoped crystals, on 24 barriers (of 409 meV per formula unit on average), the differences from the RPA are 3% for r²SCAN+rVV10, 4% for r²SCAN, 8% for PBEsol, 4% for LDA and 2% for HSE06.", "The free path is searched twice, the second time harder, and the lower sound one is kept. ", "Our DFT code warns that the Berry phases' mesh is coarse, but 2×2×4 k-points changed 7 polarisations by 0.2% at most.", "Another quasi-random arrangement of the dopants changed 12 uniform barriers by 4% on average, and 19 meV per formula unit at most."], "starting_state": {"r²SCAN+rVV10": {"a_A": 3.168, "c_A": 5.19, "c_over_a": 1.638, "mean_u": 0.379, "least_and_most_buckling_of_a_column_A": [0.46, 0.73], "volume_per_cation_site_A3": 22.56, "by_element": {"Al": {"coordination": 4.0, "bond_A": 1.886, "bader_charge_e": 2.5}, "Sc": {"coordination": 4.0, "bond_A": 2.05, "bader_charge_e": 1.87}, "Ga": {"coordination": 4.0, "bond_A": 1.938, "bader_charge_e": 1.64}, "N": {"coordination": 3.8, "bond_A": 1.929, "bader_charge_e": -2.21}}, "mean_stress_in_the_plane_GPa": -10.0}, "gap_eV": {"r²SCAN+rVV10": 3.91, "HSE06": 4.82}}, "uniform_reversal": {"by the layered hexagonal structure": {"motion": "Each buckled layer flattens, and buckles the other way.", "barrier_meV_per_formula_unit": {"r²SCAN+rVV10": 479.5, "r²SCAN": 486.0, "PBEsol": 435.2, "LDA": 436.5, "HSE06": 475.9}, "polarisation_uC_per_cm2": {"r²SCAN+rVV10": 129.6, "r²SCAN": 129.6, "PBEsol": 129.0, "LDA": 130.5}, "steepest_slope_as_a_field_there_and_back_MV_per_cm": {"r²SCAN+rVV10": [36.4, 36.7], "r²SCAN": [36.8, 37.3], "PBEsol": [33.3, 33.5], "LDA": [34.0, 34.4]}, "reversed_state's_energy_meV_per_formula_unit": {"r²SCAN+rVV10": 1.4, "r²SCAN": 1.4, "PBEsol": 1.2, "LDA": 1.2}, "r²SCAN+rVV10": {"anions'_mean_travel_against_the_cations_A": 1.256, "effective_charge_of_an_anion_over_that_travel_e": -2.91, "images": {"charge_switched_uC_per_cm2": [0.0, 5.6, 16.5, 35.8, 62.9, 95.0, 130.6, 166.0, 198.0, 224.6, 243.4, 253.9, 259.3], "energy_meV_per_formula_unit": [0.0, 16.0, 66.5, 160.0, 294.7, 423.8, 479.1, 424.1, 294.6, 161.0, 68.5, 17.9, 1.4], "largest_force_left_eV_per_A": 0.03}}, "top": {"r²SCAN+rVV10": {"a_A": 3.168, "c_A": 4.72, "c_over_a": 1.49, "mean_u": 0.5008, "least_and_most_buckling_of_a_column_A": [-0.01, 0.0], "volume_per_cation_site_A3": 20.51, "by_element": {"Al": {"coordination": 3.2, "bond_A": 1.784, "bader_charge_e": 2.51}, "Sc": {"coordination": 3.9, "bond_A": 1.988, "bader_charge_e": 1.84}, "Ga": {"coordination": 3.0, "bond_A": 1.8, "bader_charge_e": 1.66}, "N": {"coordination": 3.1, "bond_A": 1.83, "bader_charge_e": -2.22}}, "mean_stress_in_the_plane_GPa": -45.6}, "gap_eV": {"r²SCAN+rVV10": 2.11, "HSE06": 2.87}}}}, "lowest_free_path_found": {"search": "PET-MAD relaxed 10 paths, towards 1 reversed state. The one that was kept, by its r²SCAN+rVV10 top, began as the route by the layered hexagonal structure, taken by single columns. It has 21 high summits in PET-MAD, of which r²SCAN+rVV10 refined 1.", "barrier_meV_per_formula_unit": {"r²SCAN+rVV10": 71.9, "r²SCAN": 66.0, "PBEsol": 71.2, "LDA": 76.1, "HSE06": 64.0}, "r²SCAN+rVV10": {"barrier_eV_per_cell": 3.45, "barrier_over_the_lowest_uniform_one": 0.15, "columns_at_the_top": {"under a fifth of the way": 8, "on their way": 1, "over four fifths of the way": 15}}, "top": {"r²SCAN+rVV10": {"a_A": 3.168, "c_A": 5.348, "c_over_a": 1.688, "mean_u": 0.5374, "least_and_most_buckling_of_a_column_A": [-0.77, 0.77], "volume_per_cation_site_A3": 23.24, "by_element": {"Al": {"coordination": 3.9, "bond_A": 1.875, "bader_charge_e": 2.5}, "Sc": {"coordination": 4.0, "bond_A": 2.058, "bader_charge_e": 1.88}, "Ga": {"coordination": 4.0, "bond_A": 1.93, "bader_charge_e": 1.63}, "N": {"coordination": 3.7, "bond_A": 1.923, "bader_charge_e": -2.22}}, "mean_stress_in_the_plane_GPa": -8.9}, "gap_eV": {"r²SCAN+rVV10": 3.47, "HSE06": 4.27}}}, "changes": {"from": "Al0.67Sc0.33N with Ga on 8.33% of the cation sites, as a (0001) film at 0% biaxial strain", "the barrier to uniform reversal by the layered hexagonal structure, in meV per formula unit": {"r²SCAN+rVV10": 234.7, "r²SCAN": 230.0, "PBEsol": 229.5, "LDA": 237.7, "HSE06": 230.7, "methods_agree_on_the_sign": "yes"}, "the barrier on the lowest free path found, in meV per formula unit": {"r²SCAN+rVV10": 4.3, "r²SCAN": 1.1, "PBEsol": 6.2, "LDA": 9.6, "HSE06": 0.1, "methods_agree_on_the_sign": "too close to tell"}, "the polarisation that reverses by the layered hexagonal structure, in μC/cm²": {"r²SCAN+rVV10": 18.1, "r²SCAN": 17.4, "PBEsol": 19.0, "LDA": 20.1, "methods_agree_on_the_sign": "yes"}}, "r²SCAN+rVV10_structure_at_the_top_by_the_layered_hexagonal_structure": {"cell_A": [[9.504, 0.0, 0.0], [0.0, 10.974, 0.0], [0.0, 0.0, 9.44]], "fractional_positions": {"Al": "0.0029 0.0198 0.9671; 0.1609 0.2503 0.9663; 0.9990 0.1617 0.2441; 0.9925 0.0035 0.4705; 0.1596 0.2495 0.4718; 0.9897 0.1687 0.6942; 0.1653 0.9290 0.2295; 0.9889 0.4996 0.4685; 0.9926 0.6693 0.7175; 0.1617 0.9227 0.7092; 0.3332 0.1657 0.2187; 0.5005 0.4042 0.2302; 0.5071 0.2457 0.4786; 0.3331 0.4964 0.9688; 0.5009 0.7368 0.9629; 0.5041 0.9192 0.2278; 0.5090 0.7479 0.4755; 0.5087 0.9127 0.7106; 0.8355 0.2453 0.9847; 0.6644 0.1602 0.2185; 0.6743 0.9980 0.4722; 0.8251 0.2471 0.4572; 0.6730 0.1607 0.7264; 0.8373 0.9271 0.2145; 0.6732 0.5003 0.4679; 0.8301 0.7546 0.4719; 0.6782 0.6710 0.7139; 0.8397 0.9220 0.7222", "Sc": "0.1621 0.4095 0.2227; 0.9987 0.4947 0.9629; 0.1667 0.7593 0.9683; 0.1564 0.7527 0.4676; 0.3369 0.9966 0.9698; 0.5009 0.2531 0.9709; 0.3420 0.0036 0.4691; 0.3269 0.1676 0.7208; 0.5125 0.4181 0.7168; 0.3351 0.6645 0.2213; 0.3337 0.4900 0.4720; 0.3320 0.6707 0.7173; 0.6665 0.9954 0.9676; 0.8298 0.4114 0.2229; 0.8325 0.7576 0.9658; 0.6698 0.6671 0.2246", "Ga": "0.1568 0.4162 0.7128; 0.9997 0.6789 0.2131; 0.8348 0.4104 0.7163; 0.6672 0.4981 0.9748", "N": "0.9993 0.0030 0.2284; 0.1654 0.2306 0.2334; 0.9924 0.1676 0.4702; 0.1448 0.4121 0.4555; 0.0010 0.0074 0.7101; 0.1457 0.2532 0.7061; 0.9992 0.1784 0.9690; 0.1796 0.4089 0.9818; 0.9958 0.5165 0.2099; 0.1622 0.7657 0.2217; 0.9806 0.6596 0.4887; 0.1569 0.9305 0.4635; 0.9951 0.5030 0.7236; 0.1512 0.7608 0.7145; 0.0008 0.6669 0.9433; 0.1535 0.9329 0.9762; 0.3396 0.0018 0.2245; 0.4993 0.2424 0.2172; 0.3338 0.1841 0.4812; 0.5190 0.4062 0.4836; 0.3369 0.9846 0.7163; 0.5142 0.2402 0.7317; 0.3196 0.1718 0.9594; 0.4980 0.4281 0.9631; 0.3441 0.4866 0.2343; 0.5002 0.7616 0.2283; 0.3423 0.6715 0.4711; 0.5189 0.9102 0.4773; 0.3240 0.4925 0.7075; 0.5170 0.7496 0.7107; 0.3393 0.6568 0.9673; 0.5007 0.8936 0.9619; 0.6674 0.9972 0.2180; 0.8320 0.2318 0.2318; 0.6645 0.1595 0.4634; 0.8329 0.4109 0.4588; 0.6712 0.9986 0.7227; 0.8282 0.2461 0.7107; 0.6773 0.1685 0.9819; 0.8213 0.4044 0.9812; 0.6519 0.4911 0.2405; 0.8411 0.7673 0.2155; 0.6723 0.6663 0.4625; 0.8353 0.9170 0.4756; 0.6866 0.5123 0.7026; 0.8332 0.7591 0.7233; 0.6611 0.6602 0.9760; 0.8521 0.9322 0.9625"}}, "run_times": ["one route's r²SCAN+rVV10 relaxations and elastic bands in our DFT code, with starts and steps from PET-MAD (96 atoms): 546 s on 8 vCPUs (AMD EPYC).", "a search for paths with PET-MAD, and its r²SCAN+rVV10 saddles in our DFT code, 2 runs (96 atoms): 2,828 to 8,690 s each on 16 vCPUs (Intel Xeon).", "r²SCAN+rVV10 single points in our DFT code, with a search for lower electronic states and Bader charges (96 atoms): 608 s on 8 vCPUs (AMD EPYC).", "the phases, bands and saddle relaxed again in r²SCAN, in our DFT code, with steps from PET-MAD (96 atoms): 545 s on 8 vCPUs (AMD EPYC).", "r²SCAN single points in our DFT code, with a search for lower electronic states (96 atoms): 183 s on 8 vCPUs (AMD EPYC).", "the phases, bands and saddle relaxed again in PBEsol, in our DFT code, with steps from PET-MAD (96 atoms): 1,257 s on 8 vCPUs (Intel Xeon).", "PBEsol single points in our DFT code, with a search for lower electronic states (96 atoms): 144 s on 8 vCPUs (Intel Xeon).", "the phases, bands and saddle relaxed again in LDA, in our DFT code, with steps from PET-MAD (96 atoms): 654 s on 8 vCPUs (AMD EPYC).", "LDA single points in our DFT code, with a search for lower electronic states (96 atoms): 45 s on 8 vCPUs (AMD EPYC).", "HSE06 single points in our DFT code, with a search for lower electronic states (96 atoms): 27 s on one H100.", "r²SCAN+rVV10 single points in our DFT code, with a search for lower electronic states and Berry phases (96 atoms): 742 s on 8 vCPUs (Intel Xeon).", "r²SCAN single points in our DFT code, with a search for lower electronic states and Berry phases (96 atoms): 2,857 s on 8 vCPUs (Intel Xeon).", "PBEsol single points in our DFT code, with a search for lower electronic states and Berry phases (96 atoms): 338 s on 8 vCPUs (Intel Xeon).", "LDA single points in our DFT code, with a search for lower electronic states and Berry phases (96 atoms): 262 s on 8 vCPUs (Intel Xeon)."]}